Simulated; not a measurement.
{"formula": "Y3Pd5", "space_group": "P-62m", "property": "Bader charges", "method": {"name": "r²SCAN, with Bader's analysis of the density", "program": "our DFT code", "known_error": "In our tests on over 100 crystals, our DFT code's and VASP's mean charges of an element differed by 0.01 e in the median, and by about 0.3 e at most, in perchlorates, where our DFT code's match a calculation with all the electrons."}, "notes": ["Sites are numbered by element in the order of the structure's list, and are given only where an element's atoms differ by 0.05 e or more.", "A Bader charge is not an oxidation state: in a salt it's usually smaller, and in an alloy it also counts how the atoms share the space.", "Our own script averages the atoms' charges, and gives any maximum of the density on a bond between two like atoms of a non-metal or metalloid to those atoms.", "Electrons between the atoms, as in an electride, count as an atom's unless the density has a maximum there."], "caution": "The crystal's structure or ground state is in some doubt; see the notes after the results.", "values": {"mean_charges_e": {"Y": 1.75, "Pd": -1.05}, "charges_of_unlike_sites_e": {"Pd1": -1.22, "Pd2": -0.94}, "mean_basin_volumes_Å3": {"Y": 14.9, "Pd": 23.3}}, "structure": {"cell": {"a": 7.006, "c": 3.792}, "sites": [["Y", "3f", 0.3622, 0, 0], ["Pd", "2d", "1/3", "2/3", 0.5], ["Pd", "3g", 0.7691, 0, 0.5]], "relaxed_in": "r²SCAN", "starting_structure": "a calculated one, made by putting other elements into a structure from the Materials Project or the Crystallography Open Database and relaxing it with the learned potential PET-OMat"}, "ground_state": {"method": "r²SCAN", "program": "our DFT code", "energy_above_hull_meV_per_atom": 25, "magnetic_order": "none"}, "notes_on_the_results": {"notes": ["The remaining notes are on the crystal's structure and ground state.", "The crystal lies 25 meV per atom above another structure of this formula, one from Alexandria in space group Cmcm."]}, "run_times": {"this_property": ["Our DFT code, r²SCAN single point with Bader charges (8 atoms, 637 k-points): 29 s on 4 vCPUs (AMD EPYC)."]}}